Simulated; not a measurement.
{"formula": "Cs2Pr2NpSe6", "space_group": "C2/m", "property": "magnetic ground state among collinear orders", "method": {"name": "r²SCAN+rVV10", "program": "Our DFT code, and our DFT code for spin–orbit coupling", "known_error": "On compounds of Ce, Yb and the actinides in our tests, it told rightly whether a magnet has a net moment or is an antiferromagnet in 29 of 41, and gave moments to 30 of 43 that have no magnetic order."}, "notes": ["The moments are spins alone, and a site's is that within a sphere whose radius is about 0.4 of its atom's shortest bond.", "A label such as Se1 counts that element's sites, in the structure's order.", "The values with spin–orbit coupling rest on a further run, with no atom moved and the spins started along c. All the others leave it out. A small change in an actinide's spin doesn't show that the coupling matters little.", "Pr is calculated as trivalent, with its 4f electrons held in the core, so their moment and levels are left out. Its PAW file is pslibrary's, regenerated with an added f projector that was set by agreement with VASP.", "A partly filled 5f shell has several states in r²SCAN, and a calculation can end in one that is up to 0.1 eV per atom above the lowest, with another gap and another ranking of the magnetic orders.", "The moments on neptunium are the spins alone, without the orbital moment, which opposes the spin and is usually as large or larger. The real moments on neptunium, and their order, may be quite different, or they may vanish.", "r²SCAN puts the filled 5f levels of neptunium too high and the empty ones too low, so the real gap may be much wider than r²SCAN's.", "With spin–orbit coupling a gap in r²SCAN+rVV10 is usually too narrow, so it needn't be nearer the real one than the gap without."], "caution": "Some of these results are doubtful; see the notes after them.", "values": {"magnetic_order_without_4f_moments": "antiferromagnetic", "kind_of_order_is_decided_in_this_method": true, "net_moment_without_4f_moments_μB_per_formula_unit": 0.0, "site_moments_without_4f_moments_μB": {"Np": [3.06, -3.06], "Se1": [0.03, -0.03], "Se2": [0.03, -0.03]}, "with_spin_orbit": {"sizes_of_spin_moments_without_4f_moments_μB": {"Np": 2.88}}, "without_it_on_the_same_k_points": {"sizes_of_spin_moments_without_4f_moments_μB": {"Np": 3.05}}, "list_of_orders": [{"order": "the ground state's order (spins opposed in half of the Np–Np pairs at 7.41 Å, all at 7.44 Å and none at 8.84 Å)", "energy_meV_per_magnetic_atom": -1.1}, {"order": "spins opposed in half of the Np–Np pairs at 7.41 Å, all at 7.44 Å and all at 8.84 Å", "energy_meV_per_magnetic_atom": -1.0}, {"order": "spins opposed in all of the Np–Np pairs at 7.41 Å, none at 7.44 Å and none at 8.84 Å", "energy_meV_per_magnetic_atom": -1.0}, {"order": "parallel spins", "energy_meV_per_magnetic_atom": 0}]}, "structure": {"cell": {"a": 7.436, "b": 12.817, "c": 8.838, "beta": 106.79}, "sites": [["Cs", "4g", 0, 0.1711, 0], ["Pr", "4h", 0, 0.3336, 0.5], ["Np", "2c", 0, 0, 0.5], ["Se", "4i", 0.2529, 0, 0.313], ["Se", "8j", 0.2239, 0.1593, 0.6876]], "relaxed_in": "r²SCAN+rVV10", "starting_structure": "a calculated one from the Alexandria database"}, "ground_state": {"method": "r²SCAN+rVV10", "program": "Our DFT code, and our DFT code for spin–orbit coupling", "energy_above_hull_meV_per_atom": 15}, "notes_on_the_results": {"notes": ["By their coarse meshes of k-points, the list's energies can be several meV off.", "Spins are opposed in half of the Np–Np pairs at 7.41 Å and in all at 7.44 Å. The spins form alternating (110) layers, 6.2 Å apart. With its spins parallel, the net moment is 3.00 μB per formula unit, which counts the spin outside the spheres too.", "This is the lowest state found from six collinear starts. The list's distances and energies, per Np, are from rougher runs with fewer k-points, on the structure relaxed from parallel spins. With the full k-points, and relaxed only where that promised a gain, this state lies 0.6 meV per Np below parallel spins. Relaxing this order promised next to no gain, so its structure is the one to which the parallel start relaxed. The list leaves out further states, from 0.0 up.", "The earlier builds can't add it with PAW files that hold 4f electrons in the core. The runs started from the ground state's moments, but not from its filling of the f orbitals, and may have ended in another. The two runs' gaps are 1.31 eV with the coupling and 1.48 eV without it, and the gap that is given adds that change to the ground state's own. The run with the coupling was started afresh, and also from the state without it. The starts ended within 0.1 meV per atom of each other, and the first is given."]}}